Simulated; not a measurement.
{"material": "amorphous Si₄₈Se₅₂", "family": "infrared chalcogenide glasses", "design": {"base": "Se", "second": "Si", "second_percent": 48, "third": null, "third_percent": 0, "fourth": null, "fourth_percent": 0}, "nominal_atomic_percent": {"Se": 52.0, "Si": 48.0}, "method": "One cell of this glass, which learned potentials quenched from the melt and DFT then relaxed. One cell's values scatter about the glass's. The melts were cooled under a load, which was chosen to bring six trial glasses near their measured densities. So fast a quench leaves more disorder than a real glass has, and the composition may really crystallise or unmix. VASP then calculated the cells in r²SCAN+rVV10 at one k-point, without spin. A cell counts as relaxed if no force is over 0.15 eV/Å. A learned potential proposes how the ions follow a strain or a field, and directions in which it slides are pinned. That can leave one cell's modulus a fifth too high. The moduli are Voigt's averages, an upper bound. Neighbours are counted within 0.4 Å of the sum of their covalent radii but not across four-membered rings, and their means are over the atoms. The mean bond length averages each kind of bond's median. The formation energy is from the elements' crystals and molecules, whose runs had their own cutoff and k-meshes, with no correction. The electrons' responses are plain r²SCAN's. The spectrum is of independent electrons on a finer mesh, with the empty bands raised by HSE06's shift. Tauc's line is fitted where α is 100,000 to 400,000 per cm. The index is at 1550 nm, from that spectrum alone. The index leaves out the defects' absorption, below the Tauc gap or under 0.25 eV in r²SCAN. A nearly gapless cell's index can be a fifth from the others'.", "check_against_measurements": {"summary": "Against measurements on chalcogenide films and glasses, this method's mean error, and its root-mean-square error in a change, were: density 3% low and 4% (32 cases, and 1 with no value); Young's modulus 14% low and 20% (32 cases); index 7% high and 11% (18 cases); dielectric constant κ 4% high and 24% (8 cases, and 2 with no value); Tauc gap 22% low and 29% (27 cases). Over amorphous materials of all sorts, they were 1% high and 2% for 50 bond lengths, and 1% high and 13% for 53 coordination numbers. Between like materials the Tauc gap did no better than predicting no change. There were too few cases to judge dielectric constant κ. No formation energy or thermal conductivity was compared.", "properties": {"density": {"bar": "met", "least_change_taken_as_resolved": "10%"}, "Young's modulus": {"bar": "missed, with an error in a change of 20%, against a bar of 13% and 44% for predicting no change", "least_change_taken_as_resolved": "22%"}, "refractive index": {"bar": "missed, with an error in a change of 11%, against a bar of 3.5% and 22% for predicting no change", "least_change_taken_as_resolved": "13%"}, "mean bond length": {"bar": "missed, with an error in a change of 2.7% among films, against a bar of 2% and 22% for predicting no change", "least_change_taken_as_resolved": "4%"}, "mean coordination number": {"bar": "missed, with an error in a change of 13% (15% among films), against a bar of 10% and 69% for predicting no change", "least_change_taken_as_resolved": "17%"}}, "failed": {"Tauc gap, between like materials": "an error in a change of 29%, against a bar of 9% and 24% for predicting no change"}}, "atoms_in_the_cell": {"Se": 52, "Si": 48}, "density_g_per_cm3": 3.184, "youngs_modulus_gpa": 24.955, "mean_coordination": 2.96, "mean_bond_length_angstrom": 2.315, "formation_energy_ev_per_atom": -0.267, "static_dielectric_constant": 6.984, "refractive_index": 2.392, "tauc_gap_ev": 2.03, "bulk_modulus_gpa": 21.067, "shear_modulus_gpa": 9.579, "electronic_dielectric_constant": 5.636, "hse06_gap_between_levels_at_gamma_ev": 1.311, "failures": [], "structure_from_the_learned_potential": {"cubic_cell_side_angstrom": 14.094, "positions_angstrom": {"Se": [[1.583, 7.982, 12.621], [1.893, 10.602, 9.617], [1.503, 9.85, 4.96], [9.409, 9.353, 5.78], [4.944, 12.813, 9.653], [11.291, 1.89, 13.51], [1.706, 3.318, 5.324], [10.782, 2.44, 7.968], [3.575, 12.364, 6.417], [8.87, 1.834, 2.787], [5.482, 8.979, 8.509], [12.86, 8.94, 7.292], [7.659, 11.227, 12.47], [9.334, 10.359, 9.111], [9.387, 4.229, 11.026], [5.646, 10.977, 1.246], [0.972, 4.187, 12.05], [6.075, 4.456, 9.39], [7.375, 13.106, 7.15], [6.447, 4.213, 4.451], [4.88, 1.723, 7.247], [12.014, 13.165, 2.256], [10.651, 5.999, 6.576], [8.991, 7.718, 12.667], [3.648, 6.802, 5.136], [8.422, 12.609, 2.562], [12.935, 10.289, 11.911], [3.508, 1.844, 10.608], [13.961, 6.294, 1.423], [1.076, 0.98, 0.13], [12.053, 8.245, 3.761], [9.823, 5.144, 3.453], [5.283, 0.562, 3.853], [5.105, 7.307, 1.38], [11.181, 5.375, 14.051], [10.78, 12.924, 5.556], [8.898, 8.919, 1.986], [13.791, 9.871, 1.267], [0.174, 13.594, 11.262], [0.368, 13.194, 5.165], [0.163, 1.796, 7.897], [5.229, 8.393, 12.339], [11.824, 7.195, 10.654], [7.375, 1.404, 10.222], [4.873, 1.611, 0.188], [6.446, 10.038, 4.587], [7.366, 4.6, 0.676], [12.548, 12.039, 8.662], [2.586, 5.208, 8.312], [10.373, 13.348, 11.501], [8.355, 6.878, 8.986], [2.227, 11.592, 13.681]], "Si": [[8.705, 12.006, 10.573], [7.442, 10.563, 2.583], [4.138, 5.506, 9.968], [14.013, 11.511, 10.347], [4.067, 1.773, 2.351], [4.407, 7.886, 10.259], [12.66, 2.972, 6.713], [9.654, 6.504, 10.827], [1.51, 3.206, 0.038], [3.851, 3.624, 13.813], [12.23, 13.73, 10.179], [10.277, 9.659, 3.66], [8.0, 3.961, 2.787], [12.5, 1.814, 9.365], [1.555, 11.147, 1.764], [1.424, 6.429, 3.013], [2.886, 9.782, 3.109], [11.276, 8.079, 5.919], [13.056, 5.607, 9.517], [10.76, 3.087, 3.041], [12.439, 2.187, 4.476], [1.022, 6.734, 9.075], [1.762, 1.117, 2.316], [3.397, 7.569, 2.789], [2.766, 4.854, 4.058], [3.336, 3.904, 11.526], [0.131, 7.124, 6.96], [1.374, 7.601, 5.043], [10.422, 12.032, 3.48], [7.163, 13.366, 9.427], [4.645, 3.933, 3.074], [14.069, 4.005, 1.569], [11.856, 3.436, 1.011], [7.57, 8.929, 9.512], [0.423, 2.692, 3.48], [4.776, 11.006, 3.39], [5.416, 2.262, 9.39], [5.163, 13.552, 7.495], [12.733, 5.299, 7.198], [11.222, 3.872, 12.353], [12.444, 13.939, 4.373], [12.976, 3.675, 10.815], [1.641, 13.085, 3.245], [7.346, 9.056, 11.788], [0.641, 9.978, 13.286], [3.836, 12.936, 4.192], [5.164, 5.006, 1.115], [2.082, 8.43, 10.398]]}}, "structure_relaxed_by_dft": {"cubic_cell_side_angstrom": 14.17, "positions_angstrom": {"Se": [[1.518, 8.063, 12.752], [1.759, 10.544, 9.693], [1.41, 9.838, 4.987], [9.528, 9.536, 5.855], [4.911, 12.86, 9.755], [11.228, 1.881, 13.542], [1.755, 3.325, 5.351], [10.622, 2.418, 7.623], [3.536, 12.333, 6.442], [9.046, 1.908, 2.721], [5.387, 9.078, 8.605], [13.0, 8.98, 7.374], [7.58, 11.314, 12.497], [9.243, 10.427, 9.139], [9.199, 4.285, 11.224], [5.683, 11.004, 1.328], [1.507, 4.667, 12.314], [6.071, 4.465, 9.086], [7.276, 13.115, 7.181], [6.611, 4.14, 4.548], [4.653, 1.623, 7.331], [12.101, 13.217, 2.223], [10.653, 6.152, 6.703], [9.03, 7.847, 12.676], [3.705, 6.895, 5.215], [8.462, 12.666, 2.762], [12.926, 10.387, 12.037], [3.623, 1.982, 10.792], [13.981, 6.249, 1.619], [1.299, 1.15, 0.015], [12.122, 8.313, 3.839], [10.071, 5.17, 3.457], [5.282, 0.58, 4.025], [5.08, 7.384, 1.437], [11.528, 5.361, 13.848], [10.955, 13.045, 5.556], [8.944, 8.983, 2.082], [13.881, 9.924, 1.307], [0.053, 13.7, 11.105], [0.458, 13.343, 5.104], [14.086, 1.789, 7.817], [5.174, 8.487, 12.405], [11.799, 7.067, 10.577], [7.405, 1.431, 10.117], [5.175, 1.638, 0.385], [6.439, 10.051, 4.671], [7.535, 4.841, 0.829], [12.497, 11.998, 8.652], [2.579, 5.136, 8.541], [10.404, 13.332, 11.516], [8.255, 6.923, 9.052], [2.181, 11.683, 13.745]], "Si": [[8.686, 12.087, 10.617], [7.48, 10.616, 2.688], [4.294, 5.524, 10.032], [13.952, 11.546, 10.372], [4.172, 1.819, 2.453], [4.358, 7.907, 10.328], [12.592, 3.004, 6.578], [9.602, 6.494, 10.869], [1.818, 3.418, 0.032], [4.168, 3.647, 14.012], [12.16, 13.825, 10.032], [10.368, 9.744, 3.715], [8.196, 4.026, 2.873], [12.237, 1.898, 9.246], [1.563, 11.219, 1.752], [1.456, 6.406, 3.121], [2.846, 9.855, 3.168], [11.353, 8.183, 6.013], [13.024, 5.321, 9.614], [10.97, 3.134, 2.893], [12.583, 2.22, 4.352], [0.905, 6.6, 9.224], [1.869, 1.151, 2.245], [3.377, 7.64, 2.855], [2.874, 4.895, 4.164], [3.647, 4.056, 11.76], [0.094, 7.083, 7.072], [1.394, 7.567, 5.162], [10.542, 12.104, 3.51], [7.126, 13.432, 9.466], [4.777, 3.971, 3.196], [0.116, 3.969, 1.505], [12.043, 3.451, 0.82], [7.501, 8.983, 9.564], [0.532, 2.7, 3.444], [4.786, 11.025, 3.464], [5.397, 2.285, 9.386], [5.072, 13.556, 7.58], [12.708, 5.288, 7.234], [11.278, 3.771, 12.166], [12.584, 14.048, 4.312], [13.134, 3.321, 10.865], [1.719, 13.178, 3.189], [7.315, 9.122, 11.843], [0.583, 10.067, 13.356], [3.874, 12.982, 4.239], [5.326, 5.095, 1.26], [1.97, 8.366, 10.492]]}}, "run_times": ["melt and quench on a learned NEP in LAMMPS, and an anneal on PET-MAD-S 1.6, 6 runs (100 atoms): 941 to 1,839 s each on 4 vCPUs (AMD EPYC, Intel Xeon).", "r²SCAN+rVV10 relaxation in VASP, 6 runs (100 atoms): 379 to 1,039 s each on 16 vCPUs (AMD EPYC, Intel Xeon).", "r²SCAN response to a field in VASP, 4 runs (100 atoms): 830 to 1,494 s each on 16 vCPUs (AMD EPYC, Intel Xeon).", "r²SCAN+rVV10 force constants in VASP, 4 runs (100 atoms): 458 to 737 s each on 16 vCPUs (AMD EPYC).", "r²SCAN+rVV10 elastic constants in VASP, 6 runs (100 atoms): 710 to 1,076 s each on 16 vCPUs (AMD EPYC, Intel Xeon).", "HSE06 levels in VASP, 4 runs (100 atoms): 112 to 185 s each on 16 vCPUs (AMD EPYC, Intel Xeon).", "r²SCAN optical spectrum in VASP, 4 runs (100 atoms): 360 to 733 s each on 16 vCPUs (AMD EPYC, Intel Xeon)."]}